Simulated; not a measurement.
{"formula": "Ba2LaUO6", "space_group": "I4/m", "property": "electric field gradients and quadrupole couplings", "method": {"name": "r²SCAN+U (U = 1 eV on uranium)", "program": "dft", "known_error": "In our tests on 74 crystals, none a known magnet or with a U, 83 quadrupole couplings lay typically 10% from the measured ones, but small ones can be far off, and in four salts with nearly degenerate d orbitals Fe's Mössbauer splittings were mostly 1.6 to 3 times too large."}, "notes": ["The gradients are for atoms at rest. Vzz is the tensor's principal value of largest size. A coupling is the size of eQVzz/h, for the isotope's tabulated quadrupole moment Q (Stone, IAEA, INDC(NDS)-0833, 2021). A site's number counts its element's sites in the structure's order.", "Spin–orbit coupling is left out, which can move the gradients at and beside U. In our tests it moved some heavy elements' by next to nothing, and Bi's in Bi₂Se₃ by over half.", "The gradients are those of the magnetic state, whose order, uneven filling of the orbitals or slight distortion can give a site a gradient or an asymmetry that the structure's symmetry forbids. Where it makes a site's atoms differ, the largest is given. An NQR line leaves out the hyperfine field of that order, which would split it.", "The remaining notes are on the crystal's structure and ground state.", "The ground state's moments on uranium are the spins alone, without the orbital moments that spin–orbit coupling brings. The real moments on uranium, and their order, may be quite different, or they may vanish.", "In our tests on UO₂, CeO₂ and CeF₃, the gap in r²SCAN+U was about 1 to 3 eV too narrow (against the measured gaps in Chen and Kaltsoyannis, J. Phys. Chem. C 126, 11426, 2022; Lukens et al., Chemical Science, 2023; and Itoh et al., Journal of Luminescence, 2009).", "With spin–orbit coupling a gap in r²SCAN+U is usually too narrow, so it needn't be nearer the real one than the gap without.", "r²SCAN+U can choose the wrong magnetic order, or give one to a crystal that really has none."], "caution": "Some of these results are doubtful; see the notes after them.", "structure": {"cell": {"a": 6.241, "c": 9.056}, "sites": [["Ba", "4d", 0, 0.5, 0.25], ["La", "2a", 0, 0, 0], ["U", "2b", 0, 0, 0.5], ["O", "4e", 0, 0, 0.2619], ["O", "8h", 0.1978, 0.331, 0]], "relaxed_in": "r²SCAN+U (U = 1 eV on uranium)", "starting_structure": "a calculated one from the Alexandria database"}, "values": {"sites": {"Ba": {"Vzz_1e21_V_per_m2": -15.0, "asymmetry": 0.0, "isotope": "137Ba", "quadrupole_coupling_size_MHz": 85.4, "highest_NQR_line_MHz": 42.7}, "La": {"Vzz_1e21_V_per_m2": -1.69, "asymmetry": 0.0, "Vzz_axis": "along c (towards a neighbouring O)", "isotope": "139La", "quadrupole_coupling_size_MHz": 8.43, "highest_NQR_line_MHz": 1.81}, "U": {"Vzz_1e21_V_per_m2": null}, "O1": {"Vzz_1e21_V_per_m2": -2.35, "asymmetry": 0.0, "isotope": "17O", "quadrupole_coupling_size_MHz": 1.45, "highest_NQR_line_MHz": 0.436}, "O2": {"Vzz_1e21_V_per_m2": -1.17, "asymmetry": 0.99, "isotope": "17O", "quadrupole_coupling_size_MHz": 0.724, "highest_NQR_line_MHz": 0.192}}}, "ground_state": {"method": "r²SCAN+U", "program": "dft", "energy_above_hull_meV_per_atom": 8, "magnetic_order": "antiferromagnetic", "kind_of_order_is_decided_in_this_method": false}, "notes_on_the_results": {"notes": ["In 10²¹ V/m², Vzz comes out as +0.7 (asymmetry 0.00) at U. That isn't given as a value, since the f shell may be partly filled, and this calculation can't be relied on for which of its orbitals are filled.", "Where the asymmetry is near 1, Vzz's sign and axis say little.", "The remaining notes are on the crystal's structure and ground state.", "The crystal lies 8 meV per atom above another structure of this formula, one built by analogy with a form of Ba₂PrNbO₆, in space group R-3.", "The magnetic order is undecided, since the lowest states are too close to rank with confidence.", "The gap depends on the order: in r²SCAN+U and on the same k-points, another state, with a net moment of 1.0 μB per formula unit, has a gap that is 0.07 eV narrower.", "The electrons with a U may settle in several states, and this is the lowest that a search found in this cell."]}, "run_times": {"this_property": ["r²SCAN+U single point with electric field gradients (20 atoms, 108 k-points, spin-polarised): 22 s on 16 vCPUs (AMD EPYC)."]}}